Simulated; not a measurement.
{"formula": "HfIr2", "space_group": "C2/m", "property": "plasma frequency and Fermi velocity", "method": {"name": "r²SCAN", "program": "The DFT code and BoltzTraP2 26.3.1", "known_error": "In our tests on 28 metals, its plasma frequencies missed the measured ones by 13% in the median and were mostly too high, most of all in the magnets Fe and FeSn, at 1.7 and 2.6 times the measured."}, "notes": ["BoltzTraP2 interpolated the bands from 1690 irreducible k-points. The sums over the Fermi surface are at 300 K, without spin–orbit coupling. The plasma frequency is Drude's, unscreened. All electrons are taken to have one mean free path λ, which isn't calculated. Correlations that make electrons heavier are left out."], "values": {"plasma_frequency_eV": 4.54, "rms_fermi_velocity_1e5_m_per_s": 5.76, "resistivity_times_mean_free_path_1e-16_ohm_m2": 14.4, "lowest_plasma_frequency_eV": 3.87, "highest_plasma_frequency_eV": 5.0, "resistivity_times_mean_free_path_along_best_axis_1e-16_ohm_m2": 12.2, "resistivity_times_mean_free_path_along_worst_axis_1e-16_ohm_m2": 19.7}, "structure": {"cell": {"a": 8.858, "b": 4.049, "c": 5.564, "beta": 105.4}, "sites": [["Hf", "4i", 0.3544, 0, 0.1865], ["Ir", "2a", 0, 0, 0], ["Ir", "2c", 0, 0, 0.5], ["Ir", "4i", 0.3223, 0, 0.667]], "relaxed_in": "r²SCAN", "starting_structure": "a calculated one from the Alexandria database"}, "ground_state": {"method": "r²SCAN", "program": "dft", "energy_above_hull_meV_per_atom": 63, "magnetic_order": "none"}, "notes_on_the_results": {"notes": ["The plasma frequency is 5.00 eV along b, 4.68 at 6° from the normal to the ab plane and 3.87 at 6° from a, with a root mean square of 4.54. On their own k-mesh, these sums have 0.38 states per eV and atom at the Fermi level.", "The resistivity times λ is 12.2 × 10⁻¹⁶ Ω m² along b, 13.2 along c and 19.7 normal to the bc plane, with a harmonic mean of 14.4.", "The remaining notes are on the crystal's structure and ground state.", "The crystal lies 63 meV per atom above another structure of this formula, one from OQMD in space group I4_1/amd."]}, "run_times": {"this_property": ["r²SCAN single point with band energies, 5 runs (6 atoms, 480 k-points): from 8 s (bands at 262 k-points) to 19 s (bands at 1,690 k-points) on 16 vCPUs (AMD EPYC), summing to 61 s.", "BoltzTraP2, band interpolation and Boltzmann transport, 3 runs (6 atoms, 5 bands): from 7 s (262 irreducible k-points) to 14 s (1,690 irreducible k-points) on 4 vCPUs (AMD EPYC), summing to 30 s.", "Together these used 18 vCPU-minutes."]}}